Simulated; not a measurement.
{"formula": "La2Ru5Ga9", "space_group": "I4/mmm", "property": "relaxed structure and formation energy", "method": {"name": "r²SCAN", "program": "dft", "known_error": "On alloys and other crystals with few anions or none in our tests, it missed measured formation enthalpies by 0.05 eV per atom and volumes by 1.5% on average. Its competing phases and elements may have used any of our builds. Put on one zero, their energies agreed within 0.13 meV per atom in nine of ten, but about one magnetic run in fifty ended in another state."}, "notes": ["A learned potential took the relaxation's first steps, and DFT finished it. No distortion of lower symmetry was looked for, except any that an order of spins or orbitals brings, so the crystal may be unstable against one.", "The hull is built from a list of measured and predicted phases of these elements, in the same method. Most of those were relaxed by a learned potential and then loosely by DFT, which in a few left the potential's cell as it was.", "In our tests the cohesive energies of 22 transition metals missed by 0.4 eV per atom on average, and a compound carries its elements' errors in proportion.", "The states at the Fermi level are averaged over about 0.1 eV.", "A label such as Ru1 counts that element's sites, in the structure's order.", "The formation energy is relative to double hcp La, hcp Ru and α-Ga.", "Our list of phases has no other structure of this formula, so none was compared."], "values": {"formation_energy_eV_per_atom": -0.524, "energy_above_hull_meV_per_atom": 3, "cohesive_energy_eV_per_atom": 4.58, "band_gap_eV": 0.0, "states_at_fermi_level_per_eV_per_atom": 0.25, "unenhanced_sommerfeld_coefficient_mJ_per_K2_per_mol_of_atoms": 0.6, "density_g_per_cm3": 8.82, "volume_Å3_per_atom": 16.6, "magnetic_order": "none", "dimensions_of_bonding": 3, "is_polar": false, "nearest_neighbours_Å": {"Ru–Ga": 2.42, "Ga–Ga": 2.58, "La–Ga": 3.08}, "neighbours": {"La": "10 Ga (8 at 3.08 and 2 at 3.11 Å) and 4 Ru (2 at 3.11 and 2 at 3.44 Å)", "Ru1": "8 Ga at 2.80 Å and 4 La at 3.11 Å [cuboctahedron]", "Ru2": "8 Ga at 2.59 Å, 4 Ru at 3.27 Å and 2 La at 3.44 Å", "Ru3": "9 Ga (1 at 2.42, 4 at 2.59 and 4 at 2.97 Å)", "Ga1": "2 Ru at 2.42 Å (180° apart), 4 La at 3.11 Å and 8 Ga at 3.33 Å", "Ga2": "4 Ga (2 at 2.58, 1 at 2.74 and 1 at 3.33 Å), 5 Ru (3 at 2.59, 1 at 2.80 and 1 at 2.97 Å) and 2 La at 3.08 Å"}, "lowest_mixture_of_other_formulas": [{"formula": "RuGa2", "space_group": "Fddd", "share_of_atoms": 0.375, "formation_energy_eV_per_atom": -0.439, "structure_is_from": "the Materials Project"}, {"formula": "LaRu2Ga3", "space_group": "Cmcm", "share_of_atoms": 0.375, "formation_energy_eV_per_atom": -0.54, "structure_is_from": "Alexandria"}, {"formula": "LaRuGa2", "space_group": "Pnma", "share_of_atoms": 0.25, "formation_energy_eV_per_atom": -0.643, "structure_is_from": "OQMD"}], "energy_above_that_mixture_meV_per_atom": 3}, "structure": {"cell": {"a": 6.212, "c": 13.764}, "sites": [["La", "4c", 0, 0.5, 0], ["Ru", "2a", 0, 0, 0], ["Ru", "4d", 0, 0.5, 0.25], ["Ru", "4e", 0, 0, 0.3243], ["Ga", "2b", 0, 0, 0.5], ["Ga", "16m", 0.2073, 0.2073, 0.1542]], "relaxed_in": "r²SCAN", "before_relaxation": {"source": "a calculated one, made by putting other elements into a structure from the Materials Project or the Crystallography Open Database and relaxing it with the learned potential PET-OMat", "space_group": "I4/mmm", "cell": {"a": 6.249, "c": 14.002}, "sites": [["La", "4c", 0, 0.5, 0], ["Ru", "2a", 0, 0, 0], ["Ru", "4d", 0, 0.5, 0.25], ["Ru", "4e", 0, 0, 0.3263], ["Ga", "2b", 0, 0, 0.5], ["Ga", "16m", 0.208, 0.208, 0.1535]]}}, "notes_on_the_results": {"notes": ["The relaxed crystal is itself among the listed phases, one built by analogy with a form of Sm₂Ru₅Ga₉.", "No lower state came from starting with parallel or opposed spins."]}, "run_times": {"relaxation_and_ground_state": ["The learned potential PET-MAD, first guess at the structure, which DFT may not use (16 atoms): 11 s on 4 vCPUs (AMD EPYC).", "r²SCAN single point, 9 runs (16 atoms): from 10 s (32 k-points, spin-polarised) to 78 s (147 k-points, spin-polarised, light settings) on 4 vCPUs, summing to 5.8 min.", "r²SCAN single point, 3 runs (spin-polarised, light settings): from 11 s (16 atoms, 147 k-points) to 39 s (32 atoms, 64 k-points) on 16 vCPUs, summing to 69 s.", "r²SCAN relaxation (16 atoms, 147 k-points, 6 steps): 22 s on 16 vCPUs (Intel Xeon).", "r²SCAN single point with band energies (16 atoms, 200 k-points, bands at 99 k-points): 11 s on 16 vCPUs (AMD EPYC).", "Together these used 51 vCPU-minutes."]}}